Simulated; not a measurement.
{"formula": "ScTaS4", "space_group": "C2/m", "property": "band gap under pressure", "method": {"name": "r²SCAN+rVV10, from cells of slightly less and more volume with the shape and atoms relaxed, at 0 K", "program": "dft", "known_error": "In our tests of r²SCAN on nine mostly stiff crystals without moments, the gap's dE/d ln V was on average 1.0 eV from the measured one and its dE/dP 7 meV per GPa, though a soft crystal's error per GPa can be many times that."}, "notes": ["Its molecules, chains or layers are only weakly bound to one another, so the modulus, and any slope per GPa, is rough.", "The slopes leave out spin–orbit coupling, which can change them."], "caution": "Some of these results are doubtful; see the notes after them.", "values": {"gap_slope_with_pressure_meV_per_GPa": null, "gap_slope_with_log_volume_eV": null, "least_direct_gap_slope_with_log_volume_eV": null, "hydrostatic_bulk_modulus_GPa": 30.5}, "structure": {"cell": {"a": 13.129, "b": 3.543, "c": 6.21, "beta": 118.15}, "sites": [["Sc", "2a", 0, 0, 0], ["Ta", "2d", 0, 0.5, 0.5], ["S", "4i", 0.1239, 0, 0.7782], ["S", "4i", 0.3781, 0, 0.6947]], "relaxed_in": "r²SCAN+rVV10", "starting_structure": "a calculated one from the Alexandria database"}, "ground_state": {"method": "r²SCAN+rVV10", "program": "dft", "energy_above_hull_meV_per_atom": 20, "band_gap_eV": 0.24, "band_gap_with_spin_orbit_eV": 0.21, "magnetic_order": "none"}, "notes_on_the_results": {"notes": ["With 1% less and more volume (steps of 0.01 in ln V), and the shape and atoms relaxed, the pressure changes by +0.32 and −0.29 GPa, which is a bulk modulus of 30.5 GPa. Each 1% of volume changes a by 0.59%, b by 0.13% and c by 0.14%, and the angles too.", "The r²SCAN+rVV10 gap changes by −40 meV when squeezed and by +18 meV when stretched. Those make no single slope. The squeezed side alone gives a dE/d ln V of 4.02 eV and the stretched side 1.84, and neither counts as a result.", "The least direct gap changes by −35 meV when squeezed and by +18 meV when stretched. Those make no single slope. The squeezed side alone gives a dE/d ln V of 3.51 eV and the stretched side 1.84, and neither counts as a result.", "The remaining notes are on the crystal's structure and ground state.", "In r²SCAN+rVV10, a gap as narrow as this crystal's is often half the real one, or less."]}, "run_times": {"this_property": ["r²SCAN+rVV10 relaxation in a fixed cell, 9 runs (6 atoms, 288 k-points): from 8 s (1 step) to 16 s (4 steps) on 16 vCPUs (AMD EPYC), summing to 94 s.", "r²SCAN+rVV10 single point with band energies, 3 runs (6 atoms, 200 k-points, bands at 284 k-points): 5 to 7 s each on 16 vCPUs (AMD EPYC), summing to 17 s.", "Together these used 30 vCPU-minutes."]}}